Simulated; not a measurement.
{"formula": "Rb2PbBe2F8", "space_group": "R-3m", "property": "refractive index and optical absorption", "method": {"name": "r²SCAN with spin–orbit coupling, by independent particles, with the shift that would give HSE06's gap without the coupling, and without excitons, local fields or phonons", "program": "dft", "known_error": "In our tests it missed 15 measured gaps of compounds of Tl, Pb or Bi by 0.4 eV on average, mostly too low, and eight refractive indices were 4% too high."}, "notes": ["Each transition is smeared by 0.1 eV, which limits how well an onset is placed.", "In our tests on five halides of Tl or Pb, HSE06's gap with the coupling was 0.4 to 1.0 eV narrower than the measured one.", "The remaining notes are on the crystal's structure and ground state.", "Without spin–orbit coupling, the gap in r²SCAN of a halide of Tl or Pb is typically about 10% too narrow.", "With spin–orbit coupling a gap in r²SCAN is usually too narrow, so it needn't be nearer the real one than the gap without."], "values": {"refractive_index_at_long_wavelengths": 1.54, "electronic_permittivity": 2.38, "refractive_index_at_589_nm": 1.56, "refractive_index_at_589_nm_by_polarisation": {"across c": 1.55, "along c": 1.56}, "birefringence_at_long_wavelengths": 0.011, "birefringence_at_589_nm": 0.011, "abbe_number": 56, "onset_of_direct_absorption_at_1_per_μm_eV": 6.52, "onset_above_band_gap_eV": 0.07, "onset_of_direct_absorption_at_10_per_μm_eV": 6.52, "direct_absorption_at_589_nm_per_μm": 0, "efficiency_of_an_ideal_solar_cell_0.5_μm_thick_by_direct_absorption_percent": 0.0}, "structure": {"cell": {"a": 5.496, "c": 21.408}, "sites": [["Rb", "6c", 0, 0, 0.202], ["Pb", "3a", 0, 0, 0], ["Be", "6c", 0, 0, 0.3983], ["F", "6c", 0, 0, 0.327], ["F", "18h", 0.1544, 0.8456, 0.5771]], "relaxed_in": "r²SCAN", "starting_structure": "a calculated one, made by putting other elements into a structure from the Materials Project or the Crystallography Open Database and relaxing it with the learned potential PET-OMat"}, "ground_state": {"method": "r²SCAN", "program": "dft", "energy_above_hull_meV_per_atom": 0, "magnetic_order": "none"}, "notes_on_the_results": {"notes": ["Every transition is moved up by 0.99 eV, which without the coupling would make the least direct gap 7.24 eV, as in HSE06. The coupling narrows r²SCAN's least direct gap by 0.72 eV, to 5.52 eV, which the shift makes 6.52 eV. It narrows r²SCAN's band gap by 0.72 eV, and the same change turns the 7.17 eV in HSE06 into 6.45 eV.", "All polarisations reach 1 per μm together, at 6.52 eV.", "Up to 14 eV, the mean ε₂, smoothed by 0.1 eV, has 6 peaks, of which the lowest in energy and the most prominent are 2.4 at 6.6 eV, 2.0 at 8.3 eV, 3.2 at 9.5 eV and 1.7 at 13.7 eV.", "Without the coupling, by the same functional and shift, absorption would reach 1 per μm at 7.24 eV, which is 0.07 eV above its band gap of 7.17 eV; the spread between polarisations would be 0.89 eV; the index at 589 nm would be 1.55; the Abbe number would be 63.6; a film's efficiency would be 0.0%."]}, "run_times": {"this_property": ["r²SCAN single point, 2 runs (13 atoms): 10 s (108 k-points) and 13 s (196 k-points) on 4 vCPUs (Intel Xeon).", "HSE06 single point with band energies (13 atoms, 36 k-points, bands at 2 k-points): 19 s on 16 vCPUs (Intel Xeon).", "r²SCAN+SOC single point with band energies (13 atoms, 108 k-points, with a search for the band edges over many further k-points): 16 s on 16 vCPUs (Intel Xeon).", "r²SCAN+SOC single point with independent-particle optics (13 atoms, 128 k-points, 8,192-point k-mesh for the optics, 178 bands): 15 min on 16 vCPUs (Intel Xeon).", "r²SCAN single point with independent-particle optics (13 atoms, 128 k-points, 8,192-point k-mesh for the optics, 89 bands): 62 s on 16 vCPUs (Intel Xeon).", "r²SCAN single point with independent-particle optics (13 atoms, 108 k-points, 89 bands, k·p interpolation between the k-points): 38 s on 4 vCPUs (Intel Xeon).", "Together these used 4.4 vCPU-hours."]}}